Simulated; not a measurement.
{"film": "densified amorphous SiO₂", "gas": "He", "method": "Plane-wave PAW DFT in VASP 6.6.1, at Γ, in fixed periodic cells with one neutral molecule or atom of the gas. The learned potential PET-MAD-S 1.6, with D3, proposed the sites and paths, and chose the optimiser's steps. Any structure here was then relaxed on r²SCAN+rVV10's own forces, with a cutoff of 400 eV and VASP's standard PAW datasets for most non-metals. Those settings also gave the vibrations, and leave multiple bonds such as N₂'s about 1% too long. Energies are single points at those structures, with more accurate datasets and a cutoff of 600 eV, in r²SCAN+rVV10, rev-vdW-DF2, PBE0-D3(BJ) and r²SCAN. The last lacks long-range dispersion, and any of them may prefer another site or path than the first's. Spin is assumed to be absent. Energies have no zero-point or thermal term, unless they say so.", "cells": "The film is modelled by 5 periodic cells, with no surface, which were chosen from 12 for a low energy and a wide gap. Each was built from chosen groups, with no dangling bond, by Wooten, Winer and Weaire's bond switching on our own rough springs, at a chosen 2.7 g/cm³, so its chemistry is assumed, and a deposited film has more defects. The learned potential PET-MAD-S 1.6 then relaxed each, with or without a brief anneal, and kept whichever of 40 or more local disturbances lowered it, and r²SCAN+rVV10 relaxed it to zero stress. This case tried 5 of them, with their atoms relaxed again in VASP.", "check_against_measurements": "This case has no verdict of its own. r²SCAN+rVV10's medians, with zero-point energy, were compared with measurements by marks that were set beforehand. For He, Ne, H₂, O₂, Ar and N₂ in plain, melt-quenched amorphous SiO₂ they're 0.07 eV from silica glass's heats of solution on average, and five bind too strongly. That passes the mark of 0.1 eV, but is 64% of their mean size, so it shows little more than that they're small. SiO₂ of ordinary density that was built by bond switching does the same.", "known_errors": "These are in r²SCAN+rVV10, with percentages of the values' mean size. A case's cells scatter by 0.12 eV (33%) on average, as a standard deviation, so a median of five is itself rough. In cells of 22 films, nearly all of light elements, eight k-points, relaxing at the final settings, or single points in a second code (our DFT code) each moved the value by at most 0.006 eV (under 2%) on average, as did eight copies of the cell with one molecule, in the learned potential. A harder search from another seed found a site more than 0.05 eV lower in 1 of 30 cells, by 0.38 eV (57% of that one).", "film_alone": {"atoms_in_a_cell": {"Si": 40, "O": 80}, "density_g_per_cm3": 2.55, "median_gap_at_Γ_eV": {"r²SCAN+rVV10": 6.13, "rev-vdW-DF2": 5.42, "PBE0-D3(BJ)": 8.2, "r²SCAN": 6.24}}, "definitions": "A cell's energy of solution is that of moving one molecule or atom from the vacuum to the lowest site found in that cell, and is negative where it binds. The gas has to stay whole, with no new covalent bond, though it may bind to a metal's ion, and H₂O, NH₃, HF and H₂ to any cation. The potential relaxed it from dozens of starts in each cell, and r²SCAN+rVV10 from the lowest few of those. A real film also has rare sites that cells so small lack, which could hold the first of a gas more tightly. The gas's vibrations are harmonic, with the film held. One whose force constant is negative or under 0.05 eV/Å² is listed as soft, and is raised to that wherever it's used. The film's strain energy is that of its atoms as they stand, with the gas taken away, minus the relaxed film's. Two of the film's atoms count as bonded up to 0.33 Å beyond their covalent radii's sum, but not a metal to a metal, Si or Ge, nor two cations that only share an edge. A bond is listed as broken or made only if their distance also changes by more than 0.5 Å.", "cells_with_a_value": 5, "median_energy_of_solution_eV": {"r²SCAN+rVV10": -0.03, "rev-vdW-DF2": -0.04, "PBE0-D3(BJ)": -0.03, "r²SCAN": 0.02}, "methods_with_dispersion_agree": {"on_the_sign": true, "spread_eV": 0.01}, "r²SCAN+rVV10's_median_with_the_gas's_zero-point_energy_eV": -0.01, "by_cell": {"cell 1": {"energy_above_the_free_gas_eV": {"r²SCAN+rVV10": 0.0, "rev-vdW-DF2": 0.02, "PBE0-D3(BJ)": 0.02, "r²SCAN": 0.06}, "r²SCAN+rVV10": {"zero-point_energy_above_the_free_gas's_eV": 0.03, "gas's_wavenumbers_per_cm": [140, 170, 250], "nearest_contacts_Å": "He···O 2.68, He···O 2.77, He···O 2.83, He···O 2.85, He···O 2.87, He···O 2.90", "gas's_Bader_charge": -0.02, "from_its_centre_to_the_untouched_film's_nearest_atom_Å": 2.64, "film's_largest_move_Å": "O 0.04", "film's_strain_energy_eV": 0.0, "film's_bonds_changed": "none", "film's_atoms_within_4_Å_of_that_centre": "O -1.72 -1.64 -1.23; O 1.32 -0.10 2.43; O 2.60 0.91 -0.64; O 0.71 2.71 -0.50; O 0.78 -2.52 -1.13; O -2.70 -0.40 0.97; O -1.94 2.18 0.11; O 0.08 2.25 1.89; Si -0.52 2.87 0.52; O 0.61 -2.61 1.48; Si 1.85 2.08 -1.43; Si 0.28 1.05 2.95; Si 1.64 -2.69 0.23; O 2.77 -1.52 0.23; Si -0.53 -2.35 -2.06; Si -2.64 -1.77 0.10; O 1.20 1.39 -2.75; O -1.19 0.42 3.07; Si 3.39 -0.47 -0.85; O -0.22 -1.41 -3.32; Si -2.67 0.05 2.53; O -2.01 -2.89 1.06; O -1.02 2.66 -2.47; Si -0.74 -3.40 1.90"}}, "cell 2": {"energy_above_the_free_gas_eV": {"r²SCAN+rVV10": -0.05, "rev-vdW-DF2": -0.07, "PBE0-D3(BJ)": -0.05, "r²SCAN": -0.01}, "r²SCAN+rVV10": {"zero-point_energy_above_the_free_gas's_eV": 0.02, "gas's_wavenumbers_per_cm": [60, 70, 110], "nearest_contacts_Å": "He···O 3.03, He···O 3.04, He···O 3.13, He···O 3.15, He···O 3.23, He···O 3.25", "gas's_Bader_charge": -0.01, "from_its_centre_to_the_untouched_film's_nearest_atom_Å": 3.02, "film's_largest_move_Å": "O 0.01", "film's_strain_energy_eV": 0.0, "film's_bonds_changed": "none", "film's_atoms_within_4_Å_of_that_centre": "O -0.52 -2.76 -1.14; O 0.21 3.01 0.36; O 2.16 -0.68 -2.16; O 2.18 0.55 2.20; O -0.74 -0.79 -3.04; O 1.14 1.74 -2.49; O -1.80 2.09 1.94; O 0.12 -0.91 3.27; O 2.68 2.10 0.18; O -1.51 1.68 -2.64; O 2.42 -2.60 -0.27; Si 3.13 -1.38 -1.04; Si 3.30 0.93 1.08; O 3.59 -0.30 0.08; Si 1.74 -0.72 3.09; O -3.61 -0.41 0.24; Si -0.73 -2.39 -2.71; Si -0.95 3.40 1.44; Si -1.94 0.27 -3.29; Si 2.23 0.68 -3.05; O 0.60 -3.62 1.16; O 2.36 -2.01 2.32; Si 1.81 3.44 0.31; Si -0.18 2.50 -3.03; Si -0.44 -3.95 -0.03; O -3.18 -0.18 -2.37"}}, "cell 3": {"energy_above_the_free_gas_eV": {"r²SCAN+rVV10": -0.03, "rev-vdW-DF2": -0.04, "PBE0-D3(BJ)": -0.03, "r²SCAN": 0.02}, "r²SCAN+rVV10": {"zero-point_energy_above_the_free_gas's_eV": 0.02, "gas's_wavenumbers_per_cm": [80, 130, 160], "nearest_contacts_Å": "He···O 2.87, He···O 2.89, He···O 2.90, He···O 2.92, He···O 2.97, He···O 2.97", "gas's_Bader_charge": -0.01, "from_its_centre_to_the_untouched_film's_nearest_atom_Å": 2.86, "film's_largest_move_Å": "O 0.01", "film's_strain_energy_eV": 0.0, "film's_bonds_changed": "none", "film's_atoms_within_4_Å_of_that_centre": "O 0.23 1.23 -2.58; O -0.26 -2.80 0.67; O 1.95 0.64 2.05; O -2.89 0.09 0.39; O 0.89 2.66 0.98; O -1.92 1.81 -1.36; O 2.12 -1.87 1.08; O -1.32 -2.49 -1.71; Si 2.57 -0.82 2.23; Si 2.28 2.13 1.61; Si -3.24 1.09 -0.83; Si -1.51 -3.18 -0.25; Si -1.01 2.29 -2.57; Si 1.19 -3.18 1.24; O 0.96 -1.77 -3.05; O -1.48 0.82 3.28; O 2.86 0.63 -2.30; Si 1.77 1.61 -2.95; Si -3.48 -1.25 1.11; O -2.85 -2.58 0.43; O 3.34 2.12 0.38"}}, "cell 4": {"energy_above_the_free_gas_eV": {"r²SCAN+rVV10": -0.05, "rev-vdW-DF2": -0.06, "PBE0-D3(BJ)": -0.05, "r²SCAN": 0.0}, "r²SCAN+rVV10": {"zero-point_energy_above_the_free_gas's_eV": 0.02, "gas's_wavenumbers_per_cm": [60, 100, 120], "nearest_contacts_Å": "He···O 3.01, He···O 3.05, He···O 3.06, He···O 3.07, He···O 3.17, He···O 3.18", "gas's_Bader_charge": -0.01, "from_its_centre_to_the_untouched_film's_nearest_atom_Å": 3.01, "film's_largest_move_Å": "O 0.01", "film's_strain_energy_eV": 0.0, "film's_bonds_changed": "none", "film's_atoms_within_4_Å_of_that_centre": "O -1.82 -1.20 -2.07; O -1.44 -1.14 2.43; O 2.93 0.87 0.09; O 1.02 2.86 0.49; O -0.13 0.47 -3.13; O -3.11 -0.27 0.60; O 2.57 -1.47 -1.20; O 1.26 -1.20 2.79; Si -0.53 -1.11 -3.08; O 0.51 -2.19 -2.46; Si -2.65 -1.58 1.44; Si 2.41 2.40 -0.22; O -2.01 -2.72 0.49; Si -0.22 -1.19 3.49; Si 3.60 -0.26 -0.90; O 2.25 2.51 -1.84; O 0.47 -3.76 0.63"}}, "cell 5": {"energy_above_the_free_gas_eV": {"r²SCAN+rVV10": -0.03, "rev-vdW-DF2": -0.02, "PBE0-D3(BJ)": -0.03, "r²SCAN": 0.02}, "r²SCAN+rVV10": {"zero-point_energy_above_the_free_gas's_eV": 0.02, "gas's_wavenumbers_per_cm": [100, 130, 170], "nearest_contacts_Å": "He···O 2.78, He···O 2.80, He···O 2.84, He···O 2.97, He···O 3.06, He···O 3.10", "gas's_Bader_charge": -0.01, "from_its_centre_to_the_untouched_film's_nearest_atom_Å": 2.76, "film's_largest_move_Å": "O 0.02", "film's_strain_energy_eV": 0.0, "film's_bonds_changed": "none", "film's_atoms_within_4_Å_of_that_centre": "O -0.49 -0.65 2.66; O 1.45 1.77 -1.62; O 0.11 -2.42 -1.48; O -1.76 2.38 0.21; O -2.91 0.37 -0.86; O 3.08 0.32 0.10; Si 2.54 1.75 -0.43; O -2.76 0.37 1.72; Si -2.97 1.33 0.42; O 1.93 2.53 0.85; O -2.41 -2.26 -0.81; O -1.68 -0.97 -2.81; Si -2.86 -0.98 -1.70; O 1.33 1.20 3.06; Si 1.12 -3.32 -0.58; O -0.89 2.20 -2.65; Si 0.90 -0.32 3.45; O 1.21 -3.23 1.07; Si -2.09 -0.45 2.94; Si -0.61 -2.20 -2.92; Si 0.67 2.08 -3.00; O 2.58 -2.83 -1.09"}}}, "run_times": ["r²SCAN+rVV10 relaxation and vibrations of the free gas, in VASP (1 atoms): 45 s on 16 vCPUs (AMD EPYC).", "single points in r²SCAN+rVV10, then rev-vdW-DF2, then r²SCAN, then PBE0-D3(BJ), in VASP, 16 runs (1 to 121 atoms): 185 to 2,361 s each on 16 vCPUs (AMD EPYC, Intel Xeon).", "r²SCAN+rVV10 relaxation of the film alone, in VASP, 7 runs (120 atoms): 204 to 468 s each on 16 vCPUs (AMD EPYC, Intel Xeon).", "the search for sites and paths with the learned potential PET-MAD-S 1.6, 5 runs (121 atoms): 960 to 2,245 s each on 16 vCPUs (AMD EPYC).", "r²SCAN+rVV10 relaxation of the gas at a site, in VASP, 20 runs (121 atoms): 101 to 290 s each on 16 vCPUs (AMD EPYC, Intel Xeon).", "r²SCAN+rVV10 search for the saddle at a top, in VASP, 21 runs (121 atoms): 313 to 773 s each on 16 vCPUs (AMD EPYC, Intel Xeon).", "r²SCAN+rVV10 relaxations from both sides of the highest top, in VASP, 5 runs (121 atoms): 736 to 1,134 s each on 16 vCPUs (AMD EPYC, Intel Xeon).", "single points in r²SCAN+rVV10, in VASP, 10 runs (120 atoms): 227 to 481 s each on 16 vCPUs (AMD EPYC, Intel Xeon).", "r²SCAN+rVV10 vibrations of the gas in the held film, in VASP, 10 runs (121 atoms): 308 to 673 s each on 16 vCPUs (AMD EPYC, Intel Xeon)."]}